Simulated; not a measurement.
{"formula": "LiAc2NbO6", "space_group": "P2_1/c", "property": "spin–orbit splittings at the band edges", "method": {"name": "r²SCAN with spin–orbit coupling", "program": "dft", "known_error": "In our tests on 11 semiconductors with no atom heavier than tellurium, r²SCAN's split-off energies were typically 5% under the measured ones (in Carrier and Wei, arXiv:cond-mat/0403409), while its gaps are usually too narrow, and its spin splittings have had only one test against measurement (Sakano et al., arXiv:1205.3005)."}, "notes": ["The bands, and so the gap, were made self-consistent with spin–orbit coupling, with no atom moved.", "The crystal has an inversion, which with time reversal keeps every level twofold, so no band's spins are split.", "Coordinates of k are in the reciprocal axes of the conventional cell.", "The remaining notes are on the crystal's structure and ground state.", "In a wide-gap oxide of Ti, V, Nb, Ta, Mo or W, the gap in r²SCAN is typically 0 to 15% below the measured edge of absorption, by our tests."], "values": {"r²SCAN_gap_without_the_coupling_eV": 4.01, "r²SCAN_gap_with_the_coupling_eV": 3.98, "valence_top_at": "zone-boundary point k = (0.5, 0, −1)", "conduction_bottom_at": "Γ", "valence_spin_splitting_meV": 0, "valence_spin_splitting_coefficient_α_eV_Å": 0, "conduction_spin_splitting_meV": 0, "conduction_spin_splitting_coefficient_α_eV_Å": 0}, "structure": {"cell": {"a": 5.753, "b": 5.764, "c": 9.936, "beta": 125.39}, "sites": [["Li", "2a", 0, 0, 0], ["Ac", "4e", 0.2436, 0.0321, 0.7488], ["Nb", "2d", 0.5, 0, 0.5], ["O", "4e", 0.1904, 0.2052, 0.463], ["O", "4e", 0.2568, 0.7256, 0.4601], ["O", "4e", 0.333, 0.0172, 0.2603]], "relaxed_in": "r²SCAN", "starting_structure": "a calculated one from the Alexandria database"}, "ground_state": {"method": "r²SCAN", "program": "dft", "energy_above_hull_meV_per_atom": 0, "magnetic_order": "none"}, "notes_on_the_results": {"notes": ["Without the coupling, neither edge is a threefold level that lies clear of the other bands, so no split-off energy is given."]}, "run_times": {"this_property": ["r²SCAN+SOC single point with band energies (20 atoms, 36 k-points, with a search for the band edges over many further k-points): 7.2 min on 16 vCPUs (AMD EPYC)."]}}